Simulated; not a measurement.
{"formula": "TiNiPt2", "space_group": "P4/mmm", "property": "plasma frequency and Fermi velocity", "method": {"name": "r²SCAN", "program": "The DFT code and BoltzTraP2 26.3.1", "known_error": "In our tests on 28 metals, its plasma frequencies missed the measured ones by 13% in the median and were mostly too high, most of all in the magnets Fe and FeSn, at 1.7 and 2.6 times the measured."}, "notes": ["BoltzTraP2 interpolated the bands from 810 irreducible k-points. The sums over the Fermi surface are at 300 K, without spin–orbit coupling. The plasma frequency is Drude's, unscreened. All electrons are taken to have one mean free path λ, which isn't calculated. Correlations that make electrons heavier are left out."], "values": {"plasma_frequency_eV": 2.57, "rms_fermi_velocity_1e5_m_per_s": 5.1, "resistivity_times_mean_free_path_1e-16_ohm_m2": 43.9, "lowest_plasma_frequency_eV": 2.35, "highest_plasma_frequency_eV": 2.67, "resistivity_times_mean_free_path_along_best_axis_1e-16_ohm_m2": 41.4, "resistivity_times_mean_free_path_along_worst_axis_1e-16_ohm_m2": 50.1}, "structure": {"cell": {"a": 3.864, "c": 3.726}, "sites": [["Ti", "1a", 0, 0, 0], ["Ni", "1c", 0.5, 0.5, 0], ["Pt", "2e", 0, 0.5, 0.5]], "relaxed_in": "r²SCAN", "starting_structure": "a calculated one from the Alexandria database"}, "ground_state": {"method": "r²SCAN", "program": "dft", "energy_above_hull_meV_per_atom": 0, "magnetic_order": "none"}, "notes_on_the_results": {"notes": ["The plasma frequency is 2.67 eV in the ab plane and 2.35 along c, with a root mean square of 2.57. On their own k-mesh, these sums have 0.14 states per eV and atom at the Fermi level.", "The resistivity times λ is 41.4 × 10⁻¹⁶ Ω m² in the ab plane and 50.1 along c, with a harmonic mean of 43.9."]}, "run_times": {"this_property": ["r²SCAN single point with band energies, 5 runs (4 atoms, 768 k-points): from 9 s (bands at 135 k-points) to 16 s (bands at 810 k-points) on 4 vCPUs (AMD EPYC), summing to 59 s.", "BoltzTraP2, band interpolation and Boltzmann transport, 3 runs (4 atoms, 7 bands): from 9 s (135 irreducible k-points) to 17 s (810 irreducible k-points) on 4 vCPUs (AMD EPYC), summing to 36 s.", "Together these used 6.3 vCPU-minutes."]}}